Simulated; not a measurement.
{"formula": "Li2EuGeS4", "space_group": "I-42m", "property": "relaxed structure and ground state", "method": {"name": "optB86b-vdW", "program": "VASP 6.6.1", "in_general": "The crystal is relaxed with density functional theory in VASP, a plane-wave PAW code, using optB86b-vdW, a nonlocal van der Waals functional, with spin. DFT starts from a learned potential's guess (PET-MAD or PET-OMat) where that lies near the starting structure, and from the starting structure too where the guess goes far. A few collinear magnetic orders are tried wherever a moment survives, and the relaxation keeps the starting symmetry unless such an order lowers it. All this is at 0 K, for perfectly ordered crystals, without zero-point energy, spin–orbit coupling or a Hubbard U. VASP gives the energies, forces and stresses, and our own optimiser moves the atoms and the cell, with the stress corrected for the finite cutoff.", "caveats": ["The ground state's runs didn't search the filling of the open d or f shell, so a state of lower energy, perhaps with a gap, may have been missed."]}, "caution": "Some of these results are doubtful; see the notes after them.", "structure": {"cell": {"a": 6.526, "c": 7.562}, "sites": [["Li", "4d", 0, 0.5, 0.25], ["Eu", "2a", 0, 0, 0], ["Ge", "2b", 0, 0, 0.5], ["S", "8i", 0.2001, 0.2001, 0.3326]], "relaxed_in": "optB86b-vdW", "starting_structure": "a measured one from the Crystallography Open Database", "before_relaxation": {"space_group": "I-42m", "cell": {"a": 6.545, "c": 7.696}, "sites": [["Li", "4d", 0, 0.5, 0.25], ["Eu", "2a", 0, 0, 0], ["Ge", "2b", 0, 0, 0.5], ["S", "8i", 0.1964, 0.1964, 0.3364]]}}, "values": {"volume_Å3_per_atom": 20.13, "density_g_per_cm3": 3.78, "formation_energy_eV_per_atom": -1.312, "band_gap_eV": 0.0, "magnetic_order": "ferromagnetic", "net_spin_moment_μB_per_formula_unit": 6.99, "largest_atomic_spin_moment_μB": 6.79}, "measured": ["Measured at an unlisted temperature: a = 6.545 Å and c = 7.696 Å (Aitken et al., Chemistry of Materials, 2001; COD 4000111). The relaxed volume is 2.3% smaller. In the measured cell, the relaxed fractional coordinates put every atom within 0.05 Å of its measured place."], "notes_on_the_results": {"notes": ["Relaxed Li₂EuGeS₄: space group I-42m, 8 atoms in the primitive cell, 20.13 Å³ per atom, 3.78 g/cm³", "Neighbours: Li has 4 S at 2.43 Å [LiS₄, with angles of 94 and 150°]. Eu has 8 S (4 at 3.04 and 4 at 3.12 Å) [EuS₈ triangular dodecahedron]. Ge has 4 S at 2.24 Å [GeS₄ tetrahedron]. S has 1 Ge at 2.24 Å, 2 Li at 2.43 Å and 2 Eu at 3.04 and 3.12 Å. The shortest Li–Eu distance is 3.77 Å, Li–Ge 3.77 Å, Li–Li 3.78 Å and Eu–Ge 3.78 Å.", "Formation energy: −1.312 eV per atom, from bcc Li (space group Im-3m), bcc Eu (space group Im-3m, antiferromagnetic in optB86b-vdW), Ge (space group Fd-3m) and orthorhombic S₈ (space group Fddd).", "Magnetism: undecided, since the lowest states are too close to rank with confidence. One has opposed spins and no net moment, and the results here are for another, which is ferromagnetic, with a net moment of 6.99 μB per formula unit (μ₀M = 0.506 T). The pairs that S bridges at over 140° are Eu–S–Eu at 5.97 Å (151°). The moments within atomic spheres, whose radii are about 0.4 of each atom's shortest bond and so grow with it, are Eu 6.79 μB.", "No state is clearly lower than this one, of those found from four collinear starts. On the structure relaxed from parallel spins, rougher runs with fewer k-points give the states these energies in meV per Eu, by the share of Eu–Eu pairs that are opposed: half at 5.97 Å and half at 6.53 Å, −1.1; half at 5.97 Å and all at 6.53 Å, −0.6; parallel, 0; all at 5.97 Å and none at 6.53 Å, +0.1. With the full k-points, and relaxed only where that promised a gain, the best other state lies 1.2 meV per Eu lower. That is within these runs' error, and here parallel spins are shown.", "Band gap (optB86b-vdW): none, or under 0.05 eV, as the valence and conduction bands touch or nearly do. The density of states at the Fermi level, averaged over about 0.1 eV, is 0.09 per eV per atom. Its spin polarisation is 77%, in favour of the majority spin. It is on the verge of being a half-metal, and isn't counted as one: the majority spin has a gap of 0.11 eV, with the Fermi level within 0.05 eV of its upper edge. But optB86b-vdW puts europium's filled 4f states too high, which often closes a gap, and makes what is said of the two spins unreliable. The electrons here nearly fill whole bands, so the real crystal may well be a semiconductor."], "on_the_method": {"caveats": ["The density of states at the Fermi level, averaged over about 0.1 eV, is 0.09 per eV per atom. Its spin polarisation is 77%, in favour of the majority spin. It is on the verge of being a half-metal, and isn't counted as one: the majority spin has a gap of 0.11 eV, with the Fermi level within 0.05 eV of its upper edge. But optB86b-vdW puts europium's filled 4f states too high, which often closes a gap, and makes what is said of the two spins unreliable."]}}, "run_times": {"this_calculation": ["The learned potential PET-OMat, first guess at the structure, which DFT may not use (8 atoms): 9 s on 4 vCPUs (Intel Xeon).", "VASP, optB86b-vdW single point, 6 runs (8 atoms, spin-polarised): from 33 s (3×3×3 k-mesh, light settings) to 1.8 min (7×7×7 k-mesh) on 16 vCPUs, summing to 7.5 min.", "VASP, optB86b-vdW single point, 4 runs (16 atoms, spin-polarised): from 99 s (96 k-points, light settings) to 5.8 min (180 k-points) on 32 vCPUs, summing to 12 min.", "The learned potential PET-OMat, finite-difference Hessian to precondition DFT's relaxation (8 atoms): 10 s on 4 vCPUs (Intel Xeon).", "VASP, optB86b-vdW relaxation (8 atoms, 75 k-points, spin-polarised, 3 steps): 2.1 min on 16 vCPUs (Intel Xeon).", "VASP, optB86b-vdW single point with band energies (8 atoms, 360 k-points, bands at 358 k-points, spin-polarised): 8.2 min on 16 vCPUs (AMD EPYC).", "Together these used 11 vCPU-hours."]}}